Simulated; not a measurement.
{"formula": "Eu3Fe5O12", "space_group": "Ia-3d", "property": "the elastic constants, and the bulk, shear and Young's moduli", "method": {"name": "small strains, starting from the crystal as relaxed in LDA", "program": "our DFT code", "run_in": "LDA", "as_run": ["Our DFT code strained the relaxed crystal, in LDA."], "in_general": "The cell is strained slightly along each independent direction, its atoms are relaxed, and the elastic constants are read from the stresses, in the ground state's own method and magnetic order. The moduli are Hill's means for a dense polycrystal at 0 K. They say how a perfect crystal gives at first, and nothing of when it yields or breaks. Our DFT code, VASP or ABINIT gives the forces and stresses, and our own scripts fit the constants to them. Outside our DFT code they also relax the atoms, and they correct VASP's stress for its cutoff.", "caveats": ["The ground state's runs didn't search the filling of the open d or f shell, so a state of lower energy, perhaps with a gap, may have been missed."]}, "notes": ["Our DFT code strained the relaxed crystal, in LDA."], "caution": "Some of these results are doubtful; see the notes after them.", "structure": {"cell": {"a": 12.122}, "sites": [["Eu", "24c", 0.125, 0, 0.25], ["Fe", "16a", 0, 0, 0], ["Fe", "24d", 0.375, 0, 0.25], ["O", "96h", 0.0314, 0.0523, 0.6446]], "relaxed_in": "LDA", "starting_structure": "a measured one from the Crystallography Open Database"}, "values": {"bulk_modulus_in_GPa": 138, "shear_modulus_in_GPa": 61, "Young's_modulus_in_GPa": 160}, "notes_on_the_results": {"notes": ["Elastic constants in GPa (atoms relaxed under strains of about 2%): C₁₁ = 222, C₁₂ = 96.4, C₄₄ = 60.0.", "A polycrystal, by Hill's mean: bulk modulus 138 GPa, shear modulus 61.0 GPa, Young's modulus 160 GPa, Poisson's ratio 0.31.", "The constants are rough, as the moments change abruptly under strain."], "on_the_method": {"caveats": ["The constants are rough, as the moments change abruptly under strain."]}}, "run_times": {"this_calculation": ["Our DFT code, LDA relaxation in a fixed cell for the elastic constants, 2 runs (80 atoms, 7×7×7 k-mesh, spin-polarised): 2.0 h (9 steps) and 3.4 h (7 steps) on 32 vCPUs.", "Our DFT code, LDA relaxation in a fixed cell for the elastic constants (80 atoms, 7×7×7 k-mesh, spin-polarised, 1 step): 9.9 min on 16 vCPUs (AMD EPYC).", "Together these used 176 vCPU-hours."]}}